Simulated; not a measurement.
{"formula": "Sc2FeGe2", "space_group": "C2/m", "property": "plasma frequency and Fermi velocity", "method": {"name": "r²SCAN", "program": "The DFT code and BoltzTraP2 26.3.1", "known_error": "In our tests on 28 metals, its plasma frequencies missed the measured ones by 13% in the median and were mostly too high, most of all in the magnets Fe and FeSn, at 1.7 and 2.6 times the measured."}, "notes": ["BoltzTraP2 interpolated the bands from 7040 irreducible k-points. The sums over the Fermi surface are at 300 K, without spin–orbit coupling, averaged over magnetic domains. The plasma frequency is Drude's, unscreened. All electrons are taken to have one mean free path λ, which isn't calculated. Correlations that make electrons heavier are left out.", "These are the figures of the magnetic order that is given, and can change much with that order.", "The remaining notes are on the crystal's structure and ground state.", "r²SCAN puts the magnetic metals Cr, Fe and Co too low in energy beside many of their compounds, so one that has been made can seem unstable, most of all where that element is among its competing phases.", "r²SCAN can give a metal moments that are too large, or that the real one lacks, and can choose the wrong order."], "caution": "The crystal's structure or ground state is in some doubt; see the notes after the results.", "values": {"plasma_frequency_eV": 1.3, "rms_fermi_velocity_1e5_m_per_s": 1.8, "resistivity_times_mean_free_path_1e-16_ohm_m2": 58.1, "lowest_plasma_frequency_eV": 1.19, "highest_plasma_frequency_eV": 1.42, "resistivity_times_mean_free_path_along_best_axis_1e-16_ohm_m2": 53.4, "resistivity_times_mean_free_path_along_worst_axis_1e-16_ohm_m2": 66.0}, "structure": {"cell": {"a": 10.109, "b": 4.048, "c": 9.659, "beta": 117.89}, "sites": [["Sc", "4i", 0.0045, 0, 0.3296], ["Sc", "4i", 0.1838, 0, 0.1058], ["Fe", "4i", 0.2784, 0, 0.6371], ["Ge", "4i", 0.3538, 0, 0.4291], ["Ge", "4i", 0.4802, 0, 0.1217]], "relaxed_in": "r²SCAN", "starting_structure": "a calculated one, made by putting other elements into a structure from the Materials Project or the Crystallography Open Database and relaxing it with the learned potential PET-OMat"}, "ground_state": {"method": "r²SCAN", "program": "dft", "energy_above_hull_meV_per_atom": 38, "magnetic_order": "antiferromagnetic"}, "notes_on_the_results": {"notes": ["The plasma frequency is 1.42 eV along b, 1.27 at 11° from c and 1.19 at 11° from the normal to the bc plane, with a root mean square of 1.30. On their own k-mesh, these sums have 0.35 states per eV and atom at the Fermi level.", "The resistivity times λ is 53.4 × 10⁻¹⁶ Ω m² along b, 56.3 at 12° from c and 66.0 at 12° from the normal to the bc plane, with a harmonic mean of 58.1.", "The remaining notes are on the crystal's structure and ground state.", "In its magnetic order, a distortion strains the crystal by up to 0.2% and shifts atoms by up to 0.04 Å, which is averaged out in the structure that is given."]}, "run_times": {"this_property": ["r²SCAN single point with band energies, 27 runs (20 atoms, 270 k-points, spin-polarised): from 91 s (bands at 122 k-points) to 3.7 min (bands at 320 k-points) on 16 vCPUs (AMD EPYC), summing to 63 min.", "BoltzTraP2, band interpolation and Boltzmann transport, 4 runs (20 atoms, 18 bands): from 6 s (122 irreducible k-points) to 36 s (2,451 irreducible k-points) on 4 vCPUs (AMD EPYC), summing to 56 s.", "BoltzTraP2, band interpolation and Boltzmann transport (20 atoms, 18 bands, 7,040 irreducible k-points): 2.0 min on 32 vCPUs (Intel Xeon).", "Together these used 18 vCPU-hours."]}}